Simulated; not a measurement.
{"formula": "CsIn(HPO4)2", "space_group": "P-1", "property": "refractive index and optical absorption", "method": {"name": "r²SCAN by independent particles, moved to HSE06's gap, without excitons, local fields, phonons or spin–orbit coupling", "program": "dft", "known_error": "In our tests on 54 crystals with direct gaps over 1.2 eV, it missed the refractive index measured below the gap by 3% on average, while Abbe numbers were about a quarter too high, and absorption near the edge was often only half the measured."}, "notes": ["The onsets share the error of HSE06's gap. In our tests on 19 crystals other than halides to which it gave over 6 eV, HSE06 missed the measured gap, mostly an edge of absorption, by 0.65 eV on average, and was usually too narrow.", "The remaining notes are on the crystal's structure and ground state.", "The gap in r²SCAN is typically 20 to 30% too narrow, by our tests."], "values": {"refractive_index_at_long_wavelengths": 1.61, "electronic_permittivity": 2.59, "refractive_index_at_589_nm": 1.62, "refractive_index_at_589_nm_by_polarisation": {"at 7° from c": 1.61, "nearly perpendicular to the bc plane": 1.62, "at 32° from b": 1.63}, "birefringence_at_long_wavelengths": 0.02, "birefringence_at_589_nm": 0.02, "abbe_number": 74, "onset_of_direct_absorption_at_1_per_μm_eV": 6.85, "onset_above_band_gap_eV": 0.76, "onset_of_direct_absorption_at_10_per_μm_eV": 7.64, "direct_absorption_at_589_nm_per_μm": 0, "efficiency_of_an_ideal_solar_cell_0.5_μm_thick_by_direct_absorption_percent": 0.0}, "structure": {"cell": {"a": 7.411, "b": 9.13, "c": 9.836, "alpha": 65.46, "beta": 70.35, "gamma": 69.65}, "sites": [["Cs", "1a", 0, 0, 0], ["Cs", "2i", 0.1313, 0.1674, 0.5301], ["In", "1h", 0.5, 0.5, 0.5], ["In", "2i", 0.2982, 0.2834, 0.0501], ["H", "2i", 0.1155, 0.7299, 0.7438], ["H", "2i", 0.2292, 0.5443, 0.2814], ["H", "2i", 0.4339, 0.958, 0.7728], ["P", "2i", 0.0453, 0.4479, 0.7752], ["P", "2i", 0.409, 0.8796, 0.2331], ["P", "2i", 0.4092, 0.6546, 0.7833], ["O", "2i", 0.0559, 0.3772, 0.2144], ["O", "2i", 0.0974, 0.3195, 0.9238], ["O", "2i", 0.1034, 0.6194, 0.2549], ["O", "2i", 0.223, 0.7843, 0.7192], ["O", "2i", 0.2183, 0.4593, 0.6373], ["O", "2i", 0.2453, 0.0418, 0.2113], ["O", "2i", 0.3361, 0.5271, 0.9306], ["O", "2i", 0.3466, 0.748, 0.3854], ["O", "2i", 0.4039, 0.0784, 0.7574], ["O", "2i", 0.4471, 0.419, 0.3399], ["O", "2i", 0.4616, 0.8209, 0.0978], ["O", "2i", 0.4923, 0.2367, 0.1946]], "relaxed_in": "r²SCAN", "starting_structure": "a calculated one from the Open Quantum Materials Database"}, "ground_state": {"method": "r²SCAN", "program": "dft", "energy_above_hull_meV_per_atom": 0, "magnetic_order": "none"}, "notes_on_the_results": {"notes": ["Every transition is moved up by 1.16 eV, which makes the least direct gap 6.10 eV, as in HSE06. That is also its band gap, to within 0.02 eV.", "The transition across r²SCAN's least direct gap, at Γ, is forbidden or nearly so: its Kane energy 2|p|²/m is under 0.01 eV. The first transition at that point whose mean Kane energy is 1 eV or more lies 1.29 eV higher.", "Direct absorption that is under 1 per μm, but can still matter in a thick piece, begins at the least direct gap of 6.10 eV.", "Some polarisation reaches 1 per μm at 6.63 eV, and at 7.09 eV all of them do, a spread of 0.46 eV. The first polarisation lies at 38° from c and the last at 6° from a, 84° apart.", "Up to 13 eV, the mean ε₂, smoothed, has a peak of 1.1 at 8.5 eV."]}, "run_times": {"this_property": ["HSE06 single point with band energies (42 atoms, 12 k-points, bands at 6 k-points): 47 s on 16 vCPUs (AMD EPYC).", "r²SCAN single point with independent-particle optics, 2 runs (42 atoms, 36 k-points): 32 s (1 k-point for the optics, 77 empty bands) and 11 min (121 empty bands) on 16 vCPUs (AMD EPYC).", "Together these used 3.4 vCPU-hours."]}}